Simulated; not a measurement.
{"series": "Binding of F⁻, to give Cu(II) with n × fluoride, at a net charge of +2 − n", "what_changes": "the number of ligands, n", "about": "These values are gathered from the members' own records, and the series may have further members that aren't given here. A pair of members is compared in the methods that have both. The methods disagree on it if two put it in opposite orders, each by more than any stated margin, and it's otherwise too close to tell if one is within that margin. Signs are counted likewise. A percentage is null where the mean size is within the margin. Agreement between methods doesn't show that they're right.", "quantities": [{"quantity": "log₁₀ K of binding, with 12 outer waters", "methods_and_checks": ["Single points in def2-TZVPD and SMD water, with any CCSD(T) in a local approximation (DLPNO) and near its basis limit, on B3LYP-D4's structures and vibrations of the lowest forms that a learned potential proposed, at 25 °C. Any CCSD(T) has ωB97M-V's outer waters. All methods share their arrangements, which scatter by about 6 kJ/mol a solute, so small differences between members may be chance. Against 553 binding constants that were measured, or follow from measured constants, ωB97M-V's values with 12 outer waters were 2.5 powers of ten off on average (50% of their mean size), with a mean error of +1.8. The other methods' average misses were: PBE0-D3(BJ) 3.3, r²SCAN-D4 2.9, CCSD(T) 2.5 (on 131). Between like-charged cases that differ only in the ion or the ligand, the 2741 changes were off by 67% of their measured mean size, and 92% of the 1754 of a power of ten or more had the right sign. Within one oxidation state, the 2708 changes were off by 67% of their measured mean size, and 92% of the 1736 of a power of ten or more had the right sign. The check of ωB97M-V, whose marks were 2 powers of ten, 50% and 85%, was missed."], "members": [{"member": "n = 1", "note": "[Cu(H₂O)₆]²⁺ + F⁻ ⇌ [CuF(H₂O)₅]⁺ + H₂O.", "ωB97M-V": 2.8, "PBE0-D3(BJ)": 2.6, "r²SCAN-D4": 2.8}, {"member": "n = 2", "note": "[CuF(H₂O)₅]⁺ + F⁻ ⇌ [CuF₂(H₂O)₄] + H₂O. Its record lists a doubt.", "ωB97M-V": -1.0, "PBE0-D3(BJ)": -1.4, "r²SCAN-D4": -1.6}, {"member": "n = 3", "note": "[CuF₂(H₂O)₄] + F⁻ ⇌ [CuF₃(H₂O)₃]⁻ + H₂O. Its record lists a doubt.", "ωB97M-V": -1.0, "PBE0-D3(BJ)": -0.8, "r²SCAN-D4": -0.7}, {"member": "n = 4", "note": "[CuF₃(H₂O)₃]⁻ + F⁻ ⇌ [CuF₄(H₂O)]²⁻ + 2 H₂O.", "ωB97M-V": -0.7, "PBE0-D3(BJ)": -1.0, "r²SCAN-D4": -1.1}], "agreement": {"margin": 0.5, "all methods": {"on_each_member's_sign": {"agree": 4, "disagree": 0}, "on_each_pair's_order": {"agree": 3, "disagree": 0, "too_close_to_tell": 3}}, "PBE0-D3(BJ) against ωB97M-V": {"on_each_member's_sign": {"agree": 4, "disagree": 0}, "on_each_pair's_order": {"agree": 3, "disagree": 0, "too_close_to_tell": 3}, "mean_difference": -0.175, "mean_absolute_difference_as_percent_of_the_mean_size": 20.0, "mean_absolute_difference_in_changes_between_members_as_percent_of_their_mean_size": 16.2}, "r²SCAN-D4 against ωB97M-V": {"on_each_member's_sign": {"agree": 4, "disagree": 0}, "on_each_pair's_order": {"agree": 3, "disagree": 0, "too_close_to_tell": 3}, "mean_difference": -0.175, "mean_absolute_difference_as_percent_of_the_mean_size": 23.6, "mean_absolute_difference_in_changes_between_members_as_percent_of_their_mean_size": 26.5}}}, {"quantity": "log₁₀ K of binding, with no outer waters", "methods_and_checks": ["Single points in def2-TZVPD and SMD water, with any CCSD(T) in a local approximation (DLPNO) and near its basis limit, on B3LYP-D4's structures and vibrations of the lowest forms that a learned potential proposed, at 25 °C. Each species' form was chosen by ωB97M-V, allowing for outer waters, and so needn't be its lowest without them, or in another method. Against 553 binding constants that were measured, or follow from measured constants, ωB97M-V's values with no outer waters were 9.3 powers of ten off on average (185% of their mean size), with a mean error of +9.3. The other methods' average misses were: PBE0-D3(BJ) 10.0, r²SCAN-D4 10.1, LC-ωPBE-D3(BJ) 10.4, CCSD(T) 9.1 (on 188). Between like-charged cases that differ only in the ion or the ligand, the 2741 changes were off by 121% of their measured mean size, and 93% of the 1754 of a power of ten or more had the right sign. Within one oxidation state, the 2708 changes were off by 120% of their measured mean size, and 93% of the 1736 of a power of ten or more had the right sign. The check of ωB97M-V, whose marks were 2 powers of ten, 50% and 85%, was missed."], "members": [{"member": "n = 1", "note": "[Cu(H₂O)₆]²⁺ + F⁻ ⇌ [CuF(H₂O)₅]⁺ + H₂O.", "ωB97M-V": 16.1, "PBE0-D3(BJ)": 16.0, "r²SCAN-D4": 17.6, "LC-ωPBE-D3(BJ)": 15.3}, {"member": "n = 2", "note": "[CuF(H₂O)₅]⁺ + F⁻ ⇌ [CuF₂(H₂O)₄] + H₂O. Its record lists a doubt.", "ωB97M-V": 13.3, "PBE0-D3(BJ)": 13.0, "r²SCAN-D4": 14.2, "LC-ωPBE-D3(BJ)": 12.3}, {"member": "n = 3", "note": "[CuF₂(H₂O)₄] + F⁻ ⇌ [CuF₃(H₂O)]⁻ + 3 H₂O. Its record lists a doubt.", "ωB97M-V": 11.0, "PBE0-D3(BJ)": 12.3, "r²SCAN-D4": 12.1, "LC-ωPBE-D3(BJ)": 12.7}, {"member": "n = 4", "note": "[CuF₃(H₂O)]⁻ + F⁻ ⇌ [CuF₄]²⁻ + H₂O.", "ωB97M-V": 6.9, "PBE0-D3(BJ)": 6.8, "r²SCAN-D4": 7.7, "LC-ωPBE-D3(BJ)": 6.4}], "agreement": {"margin": 0.5, "all methods": {"on_each_member's_sign": {"agree": 4, "disagree": 0}, "on_each_pair's_order": {"agree": 5, "disagree": 0, "too_close_to_tell": 1}}, "PBE0-D3(BJ) against ωB97M-V": {"on_each_member's_sign": {"agree": 4, "disagree": 0}, "on_each_pair's_order": {"agree": 6, "disagree": 0}, "mean_difference": 0.2, "mean_absolute_difference_as_percent_of_the_mean_size": 3.8, "mean_absolute_difference_in_changes_between_members_as_percent_of_their_mean_size": 16.1}, "r²SCAN-D4 against ωB97M-V": {"on_each_member's_sign": {"agree": 4, "disagree": 0}, "on_each_pair's_order": {"agree": 6, "disagree": 0}, "mean_difference": 1.07, "mean_absolute_difference_as_percent_of_the_mean_size": 9.1, "mean_absolute_difference_in_changes_between_members_as_percent_of_their_mean_size": 7.7}, "LC-ωPBE-D3(BJ) against ωB97M-V": {"on_each_member's_sign": {"agree": 4, "disagree": 0}, "on_each_pair's_order": {"agree": 5, "disagree": 0, "too_close_to_tell": 1}, "mean_difference": -0.15, "mean_absolute_difference_as_percent_of_the_mean_size": 8.5, "mean_absolute_difference_in_changes_between_members_as_percent_of_their_mean_size": 28.1}}}, {"quantity": "the product's shortest bond from the centre to that ligand, in Å", "methods_and_checks": ["B3LYP-D4 in C-PCM water, with no outer waters. Each species' form was chosen by ωB97M-V, allowing for outer waters, and so needn't be its lowest without them, or in another method."], "members": [{"member": "n = 1", "note": "In [CuF(H₂O)₅]⁺.", "B3LYP-D4": 1.868}, {"member": "n = 2", "note": "In [CuF₂(H₂O)₄].", "B3LYP-D4": 1.877}, {"member": "n = 3", "note": "In [CuF₃(H₂O)]⁻.", "B3LYP-D4": 1.889}, {"member": "n = 4", "note": "In [CuF₄]²⁻.", "B3LYP-D4": 1.918}]}]}